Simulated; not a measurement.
{"formula": "Pt2TiIn", "space_group": "Pmmn", "property": "orbital make-up of the electronic states", "method": {"name": "r²SCAN, with Löwdin's projections of the states", "program": "our DFT code", "known_error": "In our tests on 61 crystals, our DFT code and VASP agreed within 0.05 eV on a centre and 1 point on a share nine times in ten, but another choice of orbitals often changes a share by 10 to 60% of itself, and typically moves a centre by 0.1 eV, or by 0.3 for an early metal's d and 0.7 for a metal's p."}, "notes": ["Our DFT code projects the states on free atoms' orbitals, made orthogonal by Löwdin's method, and our own script averages over energy, so counts and shares are approximate.", "A shell's centre is the mean energy of the middle 80% of its filled states, over all its element's atoms, and its marks are the means around their 10% and 90% points. Its count includes its share of the bonds, so a formally empty shell has one too.", "Energies are from the Fermi level, and states are counted down to −12 eV, or −17 for Ti 3d, In 5s and In 5p. A shell may have gaps between its marks, so its centre is a mean and needn't be a level. Weight in a distant band can pull a mark far out, and the centre too.", "Densities of states are of both spins, and are converged to about 5%, except beside narrow peaks and in dips. Those at the Fermi level are averaged over about 0.1 eV, so beside a steep edge they take in its tail.", "The rest of the states lies in shells that aren't named, such as most elements' outer s, or in no orbital, as between the atoms. Most metals' empty p shells aren't projected on, so their neighbours' counts and shares take in part of that weight.", "These states are calculated without spin–orbit coupling, which would split In 5p and Pt 5d."], "structure": {"origin_choice": 2, "cell": {"a": 4.751, "b": 5.7, "c": 4.849}, "sites": [["Pt", "4e", 0.25, 0.5008, 0.1939], ["Ti", "2a", 0.25, 0.25, 0.7088], ["In", "2b", 0.25, 0.75, 0.6934]], "relaxed_in": "r²SCAN", "starting_structure": "a calculated one from the Alexandria database"}, "values": {"filled_shells": {"Pt 5d": {"electrons_per_atom": 9.0, "centre_eV": -3.88, "lower_mark_eV": -5.6, "upper_mark_eV": -2.1}, "Ti 3d": {"electrons_per_atom": 2.8, "centre_eV": -2.47, "lower_mark_eV": -5.6, "upper_mark_eV": -0.2}, "In 5s": {"electrons_per_atom": 1.2, "centre_eV": -7.0, "lower_mark_eV": -9.2, "upper_mark_eV": -2.0}, "In 5p": {"electrons_per_atom": 2.5, "centre_eV": -4.03, "lower_mark_eV": -7.1, "upper_mark_eV": -0.7}}, "states_at_the_fermi_level_per_eV_per_atom": 0.66, "mean_states_per_eV_per_atom_in_ranges_from_the_fermi_level": {"−1.5 to 0 eV": 0.46, "−0.3 to 0 eV": 0.59, "0 to 0.3 eV": 0.61, "0 to 1.5 eV": 1.03}, "shares_at_the_fermi_level_percent": {"Ti 3d": 55, "Pt 5d": 24, "In 5p": 13, "In 5s": 1, "the rest": 7}, "states_at_the_fermi_level_per_eV_per_atom_of_its_element": {"Pt 5d": 0.32, "Ti 3d": 1.45, "In 5s": 0.035, "In 5p": 0.33}}, "ground_state": {"method": "r²SCAN", "program": "our DFT code", "energy_above_hull_meV_per_atom": 70, "magnetic_order": "none"}, "notes_on_the_results": {"notes": ["Within 1.5 eV of the Fermi level the density of states, per eV and atom and averaged over about 0.1 eV, is highest (1.81) at +1.05 eV. Within 1.5 eV of the Fermi level it is lowest (0.38) at the lower end of that range."]}, "run_times": {"this_property": ["Our DFT code, r²SCAN single point with density of states (8 atoms, 384 k-points, 2,352-point k-mesh for the density of states): 38 s on 16 vCPUs (Intel Xeon)."]}}